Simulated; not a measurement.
{"formula": "CaGeSiO5", "space_group": "C2/c", "property": "spin–orbit splittings at the band edges", "method": {"name": "r²SCAN with spin–orbit coupling", "program": "dft", "known_error": "In our tests on 11 semiconductors with no atom heavier than tellurium, r²SCAN's split-off energies were typically 5% under the measured ones (in Carrier and Wei, arXiv:cond-mat/0403409), while its gaps are usually too narrow, and its spin splittings have had only one test against measurement (Sakano et al., arXiv:1205.3005)."}, "notes": ["The bands, and so the gap, were made self-consistent with spin–orbit coupling, with no atom moved.", "The crystal has an inversion, which with time reversal keeps every level twofold, so no band's spins are split.", "Coordinates of k are in the reciprocal axes of the conventional cell.", "The remaining notes are on the crystal's structure and ground state.", "The gap in r²SCAN is typically 20 to 30% too narrow, by our tests."], "structure": {"cell": {"a": 6.483, "b": 8.606, "c": 6.767, "beta": 113.52}, "sites": [["Ca", "4e", 0, 0.3326, 0.25], ["Ge", "4a", 0, 0, 0], ["Si", "4e", 0, 0.6843, 0.25], ["O", "4e", 0, 0.0714, 0.25], ["O", "8f", 0.1014, 0.2063, 0.6121], ["O", "8f", 0.1887, 0.433, 0.9148]], "relaxed_in": "r²SCAN", "starting_structure": "a calculated one from the Open Quantum Materials Database"}, "values": {"r²SCAN_gap_without_the_coupling_eV": 4.56, "r²SCAN_gap_with_the_coupling_eV": 4.56, "valence_top_at": "near k = (0.4, 0.02, −0.16)", "conduction_bottom_at": "Γ", "valence_spin_splitting_meV": 0, "valence_spin_splitting_coefficient_α_eV_Å": 0, "conduction_spin_splitting_meV": 0, "conduction_spin_splitting_coefficient_α_eV_Å": 0}, "ground_state": {"method": "r²SCAN", "program": "dft", "energy_above_hull_meV_per_atom": 0, "magnetic_order": "none"}, "notes_on_the_results": {"notes": ["Without the coupling, neither edge is a threefold level that lies clear of the other bands, so no split-off energy is given."]}, "run_times": {"this_property": ["r²SCAN+SOC single point with band energies (16 atoms, 63 k-points, with a search for the band edges over many further k-points): 20 s on 16 vCPUs (AMD EPYC)."]}}